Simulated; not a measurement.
{"formula": "K2SbCl3F2", "space_group": "P2_12_12_1", "property": "band gap", "method": {"name": "HSE06, without phonons or spin–orbit coupling, but for the values that name the coupling", "program": "dft"}, "notes": ["HSE06's band edges were sought on its k-mesh, at points where the ground state's bands lie at or near their edges, and where its own levels pointed to a narrower gap. So a place that symmetry doesn't fix is usually taken from those bands, and is only rough.", "The change that spin–orbit coupling makes to the gap is from HSE06 made self-consistent with it.", "HSE06's band edges weren't searched for again with the coupling, so its gap with that may really be narrower.", "Coordinates of k are in the reciprocal axes of the conventional cell."], "caution": "The crystal's structure or ground state is in some doubt; see the notes after the results.", "structure": {"cell": {"a": 7.724, "b": 8.11, "c": 12.778}, "sites": [["K", "4a", 0.0129, 0.1485, 0.3484], ["K", "4a", 0.0435, 0.0293, 0.7082], ["Sb", "4a", 0.1137, 0.1158, 0.0247], ["Cl", "4a", 0.0791, 0.8318, 0.9227], ["Cl", "4a", 0.2342, 0.3325, 0.1546], ["Cl", "4a", 0.2482, 0.2839, 0.8474], ["F", "4a", 0.1103, 0.9714, 0.1531], ["F", "4a", 0.1424, 0.9543, 0.5183]], "relaxed_in": "r²SCAN", "starting_structure": "a measured one from the Crystallography Open Database"}, "values": {"band_gap_eV": 5.21, "gap_type": "indirect, but nearly direct", "valence_top_at": "near k = (0.28, 0, 0)", "conduction_bottom_at": "zone-boundary point k = (0.5, 0.5, 0)", "least_direct_gap_eV": 5.23, "least_direct_gap_at": "Γ", "band_gap_with_spin_orbit_eV": 5.08, "least_direct_gap_with_spin_orbit_eV": 5.1}, "measured": ["Measured on K2SbF2Cl3 (phase not stated): optical gap 4.01 eV."], "ground_state": {"method": "r²SCAN", "program": "dft", "energy_above_hull_meV_per_atom": 0, "band_gap_eV": 4.57, "band_gap_with_spin_orbit_eV": 4.43, "magnetic_order": "none"}, "notes_on_the_results": {"notes": ["The remaining notes are on the crystal's structure and ground state.", "The ground state's band edges weren't searched for again with spin–orbit coupling, so its gap with that may be too wide."], "on_the_method": {"known_error": "In our tests on ten ionic halides to which it gave 4 to 6 eV, HSE06 was 1.1 to 2.6 eV narrower than the measured band gap."}}, "run_times": {"this_property": ["HSE06 single point with band energies, 2 runs (32 atoms, 8 k-points): 30 s (bands at 1 k-point) and 44 s (bands at 6 k-points) on 32 vCPUs (AMD EPYC).", "HSE06+SOC single point with band energies (32 atoms, 8 k-points, bands at 1 k-point): 2.6 min on 32 vCPUs (AMD EPYC).", "Together these used 2.0 vCPU-hours."]}}